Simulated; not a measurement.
{"formula": "ScNiZn2", "space_group": "Cmcm", "property": "relaxed structure and formation energy", "method": {"name": "r²SCAN", "program": "dft", "known_error": "On alloys and other crystals with few anions or none in our tests, it missed measured formation enthalpies by 0.05 eV per atom and volumes by 1.5% on average. Its competing phases and elements may have used one too. Put on one zero, their energies agreed within 0.13 meV per atom in nine of ten, but about one magnetic run in fifty ended in another state."}, "notes": ["A learned potential took the relaxation's first steps, and DFT finished it. No distortion of lower symmetry was looked for, except any that an order of spins or orbitals brings, so the crystal may be unstable against one.", "The hull is built from a list of measured and predicted phases of these elements, in the same method. Most of those were relaxed by a learned potential and then loosely by DFT, which in a few left the potential's cell as it was.", "In our tests the cohesive energies of 22 transition metals missed by 0.4 eV per atom on average, and a compound carries its elements' errors in proportion.", "The states at the Fermi level are averaged over about 0.1 eV.", "The formation energy is relative to hcp Sc (ferromagnetic in r²SCAN, unlike the real metal; the moments lower that metal by about 40 meV per Sc atom), ferromagnetic fcc Ni and hcp Zn.", "Our list of phases has no other structure of this formula, so none was compared."], "structure": {"cell": {"a": 3.914, "b": 8.806, "c": 6.988}, "sites": [["Sc", "4c", 0, 0.0648, 0.25], ["Ni", "4c", 0, 0.7769, 0.25], ["Zn", "8f", 0, 0.3571, 0.0559]], "relaxed_in": "r²SCAN", "before_relaxation": {"source": "a calculated one from the Open Quantum Materials Database", "space_group": "Cmcm", "cell": {"a": 3.893, "b": 8.921, "c": 7.065}, "sites": [["Sc", "4c", 0, 0.0665, 0.25], ["Ni", "4c", 0, 0.7765, 0.25], ["Zn", "8f", 0, 0.3588, 0.0547]]}}, "values": {"formation_energy_eV_per_atom": -0.405, "energy_above_hull_meV_per_atom": 10, "cohesive_energy_eV_per_atom": 3.31, "band_gap_eV": 0.0, "states_at_fermi_level_per_eV_per_atom": 0.53, "unenhanced_sommerfeld_coefficient_mJ_per_K2_per_mol_of_atoms": 1.25, "density_g_per_cm3": 6.46, "volume_Å3_per_atom": 15.06, "magnetic_order": "none", "dimensions_of_bonding": 3, "is_polar": false, "nearest_neighbours_Å": {"Ni–Zn": 2.44, "Sc–Ni": 2.53}, "neighbours": {"Sc": "3 Ni (1 at 2.53 and 2 at 2.71 Å), 10 Zn (2 at 2.91, 4 at 2.98 and 4 at 3.00 Å) and 2 Sc at 3.68 Å", "Ni": "6 Zn (2 at 2.44 and 4 at 2.48 Å) and 3 Sc (1 at 2.53 and 2 at 2.71 Å)", "Zn": "3 Ni (1 at 2.44 and 2 at 2.48 Å), 4 Zn (1 at 2.64, 1 at 2.71 and 2 at 2.83 Å) and 5 Sc (1 at 2.91, 2 at 2.98 and 2 at 3.00 Å)"}, "shortest_distances_of_other_pairs_Å": {"Ni–Ni": 3.91}, "lowest_mixture_of_other_formulas": [{"formula": "Sc2Ni2Zn3", "space_group": "C2/m", "share_of_atoms": 0.583, "formation_energy_eV_per_atom": -0.447, "structure_is_by_analogy": true}, {"formula": "ScNi2Zn3", "space_group": "Imm2", "share_of_atoms": 0.25, "formation_energy_eV_per_atom": -0.379, "structure_is_from": "our own calculations"}, {"formula": "ScZn3", "space_group": "Pnma", "share_of_atoms": 0.167, "formation_energy_eV_per_atom": -0.359, "structure_is_by_analogy": true}], "energy_above_that_mixture_meV_per_atom": 10}, "notes_on_the_results": {"notes": ["The relaxed crystal is itself among the listed phases, one from OQMD.", "No lower state came from starting with parallel or opposed spins."]}, "run_times": {"relaxation_and_ground_state": ["The learned potential PET-OMat, first guess at the structure, which DFT may not use (8 atoms): 7 s on 4 vCPUs (Intel Xeon).", "r²SCAN single point, 8 runs (8 atoms): from 9 s (288 k-points, light settings) to 28 s (288 k-points, spin-polarised, light settings) on 4 vCPUs (AMD EPYC), summing to 2.3 min.", "r²SCAN single point, 4 runs (16 atoms, spin-polarised, light settings): from 10 s to 17 s (both of those: 160 k-points) on 16 vCPUs (AMD EPYC), summing to 60 s.", "r²SCAN relaxation, 2 runs (8 atoms, 7 steps): 13 s (400 k-points) and 14 s (800 k-points) on 16 vCPUs (AMD EPYC).", "r²SCAN single point with band energies (8 atoms, 400 k-points, bands at 315 k-points): 13 s on 16 vCPUs (AMD EPYC).", "Together these used 36 vCPU-minutes."]}}